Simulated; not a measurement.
{"formula": "C5H4AgN5O4", "space_group": "P2_1/c", "property": "Bader charges", "method": {"name": "r²SCAN+rVV10, with Bader's analysis of the density", "program": "our DFT code", "known_error": "In our tests on over 100 crystals, our DFT code's and VASP's mean charges of an element differed by 0.01 e in the median, and by about 0.3 e at most, in perchlorates, where our DFT code's match a calculation with all the electrons."}, "notes": ["Sites are numbered by element in the order of the structure's list, and are given only where an element's atoms differ by 0.05 e or more.", "A Bader charge is not an oxidation state: in a salt it's usually smaller, and in an alloy it also counts how the atoms share the space.", "Our own script averages the atoms' charges, and gives any maximum of the density on a bond between two like atoms of a non-metal or metalloid to those atoms.", "The remaining notes are on the crystal's structure and ground state.", "r²SCAN+rVV10 puts Cu's and Ag's filled d levels too high, so such a compound's gap is typically 0.6 to 1.1 eV too narrow, and can close."], "structure": {"cell": {"a": 5.302, "b": 17.689, "c": 8.59, "beta": 97.07}, "sites": [["Ag", "4e", 0.2147, 0.0535, 0.4704], ["C", "4e", 0.0173, 0.575, 0.726], ["C", "4e", 0.0839, 0.1572, 0.9927], ["C", "4e", 0.2735, 0.1861, 0.9177], ["C", "4e", 0.3125, 0.1572, 0.768], ["C", "4e", 0.322, 0.5156, 0.6448], ["O", "4e", 0.2328, 0.7089, 0.1992], ["O", "4e", 0.2632, 0.5894, 0.1456], ["O", "4e", 0.3956, 0.1571, 0.3045], ["O", "4e", 0.4953, 0.1811, 0.691], ["N", "4e", 0.059, 0.6014, 0.5813], ["N", "4e", 0.1673, 0.1023, 0.6975], ["N", "4e", 0.1859, 0.5205, 0.7678], ["N", "4e", 0.2543, 0.563, 0.5282], ["N", "4e", 0.3681, 0.6507, 0.1798], ["H", "4e", 0.0381, 0.1744, 0.1069], ["H", "4e", 0.3918, 0.2312, 0.9707], ["H", "4e", 0.4771, 0.0238, 0.1423], ["H", "4e", 0.4058, 0.7263, 0.756]], "relaxed_in": "r²SCAN+rVV10", "starting_structure": "a measured one from the Crystallography Open Database"}, "values": {"mean_charges_e": {"Ag": 0.67, "C": 0.9, "O": -0.74, "N": -0.68, "H": 0.29}, "charges_of_unlike_sites_e": {"C1": 1.63, "C2": 0.44, "C3": 0.08, "C4": 1.29, "C5": 1.07, "O1": -0.62, "O2": -0.55, "O3": -0.56, "O4": -1.23, "N1": -0.97, "N2": -1.31, "N3": -1.26, "N4": -0.73, "N5": 0.88, "H1": 0.19, "H2": 0.14, "H3": 0.18, "H4": 0.66}, "mean_basin_volumes_Å3": {"Ag": 20.3, "C": 8.0, "O": 15.5, "N": 11.5, "H": 4.2}}, "ground_state": {"method": "r²SCAN+rVV10", "program": "our DFT code", "energy_above_hull_meV_per_atom": 412, "magnetic_order": "none"}, "notes_on_the_results": {"notes": ["The remaining notes are on the crystal's structure and ground state.", "Its volume ends 6% smaller than in the measured structure from which it began. The calculation leaves out thermal and zero-point expansion."]}, "run_times": {"this_property": ["Our DFT code, r²SCAN+rVV10 single point with Bader charges (76 atoms, 56 k-points): 2.0 min on 16 vCPUs (Intel Xeon)."]}}